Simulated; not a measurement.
{"material": "amorphous SiO₂/largely crystalline HfO₂ with an oxide layer of 75% Ga and 25% Ge", "family": "dipole layers between amorphous silica and largely crystalline hafnia", "design": {"dopant": "Ge", "codopant": "Ga", "share": 75}, "added_cations_1e14_per_cm2": {"Ga": 5.44, "Ge": 1.81}, "method": "Learned potentials made this structure. NEP89 quenched the two films, and PET-MAD relaxed them, and then, with every mass set to 25 u, melted the middle of the stack at 5000 K, held it at 3200 K for 4.5 ps, cooled it to 1400 K in 9 ps and then to 100 K, and relaxed it. r²SCAN at 500 eV (PAW, Γ point, dipole correction) then relaxed it for up to 12 steps, towards 0.12 eV/Å. Atoms tagged 0 stayed where the potentials put them, and those tagged 2 moved as one body. The undoped stacks' and crystalline oxides' values were calculated beforehand in the DFT code, with the same PAW files. A threshold shift is the vacuum step of a blank, which is the same stack with a layer of HfO₂, less this stack's.", "check_against_measurements": "This method missed its check: for six elements, differences between mean shifts were 0.32 V off, where 0.25 was allowed and predicting no change gives 0.44. That supports a large change's direction, and not its size. The other quantities are unchecked. No measured shift was compared for Ga. No measured shift was compared for Ge.", "limits": "There is no silicon channel, gate metal or fixed charge, and the layer was put at the interface by hand. The potentials have no explicit long-range electrostatics. PET-MAD's energies favour large dipoles more than r²SCAN's do, so it probably exaggerates differences between layers. The slab's free faces can set its gap. The melt's height is fixed by an assumed volume for each oxide, which the added thickness mostly repeats.", "note": "This is one small glass. Its step scatters from glass to glass by 0.6 to 1.2 V, depending on the layer, so only the mean of many is a prediction. A state's shares are as the DFT code divides it among the atoms, and another division would give other shares.", "zero_of_the_shifts": "The blank only adds HfO₂ to HfO₂, which should shift nothing, yet its vacuum step lies 0.26 ± 0.05 V from that of the stack with no layer, for an unknown cause. So the zero of these shifts is unsure by about that much, and those from the blank were mostly more negative than the measured ones.", "threshold_shift_of_all_cells_V": {"mean": 0.175, "standard_error": 0.072, "cells": 128, "mean_from_the_stack_with_no_layer": 0.44}, "r2SCAN": {"vacuum_step_hafnia_less_silica_eV": -2.291, "slab_gap_eV": 3.629, "highest_filled_state_shares": {"Si": 0.01, "O": 0.96, "Hf": 0.0, "Ga": 0.01, "Ge": 0.02}, "lowest_empty_state_shares": {"Si": 0.0, "O": 0.39, "Hf": 0.61, "Ga": 0.0, "Ge": 0.0}, "threshold_shift_V": 0.149, "largest_force_left_eV_per_angstrom": 0.049, "dopants": {"Ga": {"effective_coordination_number": 4.27, "oxygen_bond_angstrom": 1.883, "share_of_its_oxygens_on_Si": 0.37, "share_of_its_oxygens_on_Hf": 0.42}, "Ge": {"effective_coordination_number": 3.92, "oxygen_bond_angstrom": 1.754, "share_of_its_oxygens_on_Si": 0.5, "share_of_its_oxygens_on_Hf": 0.0}}, "Si_O_Si_bridges": 40, "oxygens_on_one_Si": 16, "O_O_bonds": 0}, "structure_from_the_learned_potentials": {"cell_angstrom": [10.5, 10.5, 29.0], "elements": "Si Si O O O Si O Si Si O O Si O O Si O O O O O O Si O O Si Si Si Si O O O Si O O O O Si O Si O O O O O Si O O O Si O O Si O Si O O Si O O O Si O Si O O O O O Si O Si O Hf O Hf O O O O O O O O O Hf Hf Hf Hf O O O O O O O Hf Hf Hf O O O O O Hf Hf O O O O Hf O Hf O O O Hf O Hf Hf O Hf O O Hf O O O O Hf Hf Hf O Hf O O O O O Hf O Hf O O O O O O O O Ga O Ge O Ga O O Ga O Ge Ga O O O Ga Ga", "tags": "110100111011100001001011010000100110001000000011011111000101111100111011111111111121212121222112112221222221222212122122121212212121112121111222111111111111111111111", "positions_angstrom": [[8.857, 7.847, 14.823], [5.825, 7.58, 9.651], [6.332, 1.3, 5.294], [4.655, 1.847, 12.079], [5.314, 8.679, 8.502], [4.929, 1.329, 6.148], [7.89, 2.78, 11.294], [6.92, 3.538, 10.266], [2.44, 8.051, 14.322], [9.841, 3.925, 7.022], [9.518, 1.766, 12.947], [9.857, 0.544, 11.919], [1.142, 3.546, 11.497], [1.359, 10.039, 5.541], [8.41, 9.022, 7.488], [3.289, 8.158, 5.721], [5.456, 6.79, 6.518], [6.098, 4.65, 11.24], [3.045, 9.826, 7.734], [9.927, 9.384, 7.059], [4.515, 6.676, 10.105], [8.284, 3.799, 7.483], [2.908, 2.196, 10.118], [10.461, 9.968, 12.95], [10.483, 0.13, 6.186], [0.238, 7.532, 12.407], [7.74, 1.018, 6.069], [6.879, 6.454, 7.212], [4.402, 2.863, 6.228], [0.426, 1.409, 7.056], [0.491, 1.047, 10.86], [3.821, 6.833, 6.5], [3.861, 0.31, 5.458], [2.143, 3.325, 15.925], [8.596, 6.464, 15.71], [8.003, 7.577, 6.883], [0.567, 2.962, 7.448], [3.082, 6.84, 7.979], [1.294, 2.38, 10.382], [7.867, 2.301, 7.055], [8.279, 9.181, 9.08], [9.19, 0.723, 5.315], [6.716, 6.516, 8.831], [3.444, 5.372, 5.874], [4.472, 10.071, 8.507], [1.948, 3.514, 6.873], [0.003, 1.509, 15.916], [4.439, 0.147, 10.017], [2.856, 9.693, 6.104], [3.206, 5.062, 11.957], [5.676, 2.565, 9.782], [3.447, 5.83, 9.15], [2.679, 6.57, 14.888], [0.564, 2.938, 16.356], [8.104, 3.951, 9.075], [0.556, 2.949, 9.066], [3.469, 4.04, 6.824], [1.768, 8.079, 12.804], [7.447, 10.14, 6.85], [6.808, 8.173, 10.833], [8.195, 2.72, 12.883], [7.556, 8.204, 14.011], [1.718, 5.051, 11.346], [2.033, 5.472, 9.812], [3.98, 4.497, 8.329], [5.157, 0.792, 7.682], [0.594, 6.028, 11.908], [8.515, 10.383, 11.279], [4.431, 1.718, 10.475], [7.414, 4.981, 6.787], [8.321, 8.876, 10.677], [9.616, 8.033, 11.259], [6.026, 9.138, 18.212], [0.63, 7.928, 17.984], [7.504, 1.487, 19.485], [5.787, 9.843, 13.026], [0.294, 10.476, 18.407], [4.231, 2.472, 17.911], [2.953, 0.036, 16.994], [7.303, 2.47, 17.852], [6.818, 5.514, 18.357], [9.37, 2.24, 19.997], [2.368, 9.608, 23.697], [5.89, 7.675, 19.986], [2.366, 2.924, 22.172], [2.85, 3.995, 17.95], [5.866, 8.173, 22.177], [9.409, 9.089, 17.856], [4.116, 6.769, 21.691], [5.859, 2.689, 20.064], [9.368, 9.604, 23.702], [7.616, 9.291, 21.884], [2.366, 1.548, 23.644], [9.357, 8.068, 19.955], [2.07, 1.419, 13.902], [4.118, 0.258, 23.269], [2.204, 9.302, 18.308], [0.739, 0.226, 14.601], [2.367, 6.798, 23.647], [0.617, 9.291, 21.881], [0.62, 6.77, 21.69], [7.928, 10.227, 18.602], [0.616, 4.041, 21.879], [5.867, 2.924, 22.172], [7.618, 0.257, 23.27], [2.364, 4.356, 23.698], [7.615, 6.771, 21.691], [2.31, 7.923, 20.084], [4.116, 1.52, 21.688], [7.617, 5.508, 23.27], [0.619, 1.519, 21.686], [9.367, 2.924, 22.171], [9.461, 5.487, 19.521], [5.868, 4.352, 23.701], [5.607, 0.141, 19.458], [4.116, 5.508, 23.272], [7.618, 1.52, 21.687], [5.886, 3.828, 17.748], [0.618, 5.507, 23.269], [9.367, 6.794, 23.644], [0.737, 1.602, 19.526], [4.117, 4.042, 21.883], [4.056, 8.246, 18.195], [9.367, 8.174, 22.176], [2.466, 0.239, 19.7], [4.12, 9.294, 21.88], [9.367, 1.544, 23.64], [0.928, 2.934, 17.979], [2.368, 8.174, 22.174], [4.125, 1.458, 19.618], [0.618, 0.258, 23.268], [4.251, 4.72, 16.635], [4.004, 6.719, 19.564], [2.113, 5.665, 18.831], [5.866, 9.602, 23.706], [5.186, 6.459, 13.366], [9.368, 4.354, 23.699], [2.436, 2.818, 19.995], [7.845, 6.62, 19.63], [6.883, 4.52, 16.03], [0.543, 6.652, 19.563], [5.868, 1.542, 23.639], [7.618, 4.042, 21.882], [5.864, 6.793, 23.646], [10.098, 4.148, 16.052], [4.591, 1.346, 14.794], [8.46, 4.155, 13.516], [6.993, 1.963, 13.659], [4.456, 4.854, 19.109], [5.746, 8.229, 14.042], [7.648, 7.811, 17.87], [4.858, 5.004, 12.46], [5.791, 9.848, 16.455], [6.966, 6.362, 16.619], [1.542, 9.044, 15.255], [5.546, 7.134, 15.793], [3.245, 2.676, 14.506], [4.42, 4.08, 13.989], [5.594, 0.991, 13.328], [8.567, 4.581, 15.248], [9.319, 9.043, 15.862], [3.908, 8.853, 14.457], [10.031, 7.379, 13.841], [4.188, 10.255, 15.721], [4.326, 5.807, 15.136]]}, "structure_after_r2SCAN": {"cell_angstrom": [10.5, 10.5, 29.0], "elements": "Si Si O O O Si O Si Si O O Si O O Si O O O O O O Si O O Si Si Si Si O O O Si O O O O Si O Si O O O O O Si O O O Si O O Si O Si O O Si O O O Si O Si O O O O O Si O Si O Hf O Hf O O O O O O O O O Hf Hf Hf Hf O O O O O O O Hf Hf Hf O O O O O Hf Hf O O O O Hf O Hf O O O Hf O Hf Hf O Hf O O Hf O O O O Hf Hf Hf O Hf O O O O O Hf O Hf O O O O O O O O Ga O Ge O Ga O O Ga O Ge Ga O O O Ga Ga", "tags": "110100111011100001001011010000100110001000000011011111000101111100111011111111111121212121222112112221222221222212122122121212212121112121111222111111111111111111111", "positions_angstrom": [[8.931, 7.86, 14.803], [5.822, 7.578, 9.647], [6.332, 1.3, 5.294], [4.672, 1.84, 12.076], [5.314, 8.679, 8.502], [4.929, 1.329, 6.148], [7.917, 2.779, 11.303], [6.943, 3.529, 10.265], [2.483, 8.066, 14.215], [9.841, 3.925, 7.022], [9.53, 1.717, 12.958], [9.875, 0.522, 11.892], [1.159, 3.53, 11.499], [1.359, 10.039, 5.541], [8.41, 9.022, 7.488], [3.289, 8.158, 5.721], [5.456, 6.79, 6.518], [6.122, 4.646, 11.222], [3.045, 9.826, 7.734], [9.927, 9.384, 7.059], [4.516, 6.669, 10.106], [8.284, 3.799, 7.483], [2.923, 2.199, 10.112], [10.522, 9.943, 12.891], [10.483, 0.13, 6.186], [0.265, 7.528, 12.365], [7.74, 1.018, 6.069], [6.879, 6.454, 7.212], [4.402, 2.863, 6.228], [0.426, 1.409, 7.056], [0.492, 1.048, 10.832], [3.821, 6.833, 6.5], [3.861, 0.31, 5.458], [2.172, 3.353, 15.873], [8.676, 6.493, 15.719], [8.003, 7.577, 6.883], [0.567, 2.962, 7.448], [3.082, 6.84, 7.979], [1.307, 2.378, 10.371], [7.867, 2.301, 7.055], [8.279, 9.181, 9.08], [9.19, 0.723, 5.315], [6.716, 6.516, 8.831], [3.444, 5.372, 5.874], [4.472, 10.071, 8.507], [1.948, 3.514, 6.873], [0.048, 1.51, 15.916], [4.441, 0.142, 10.019], [2.856, 9.693, 6.104], [3.217, 5.054, 11.946], [5.7, 2.549, 9.79], [3.448, 5.829, 9.146], [2.721, 6.595, 14.812], [0.611, 2.944, 16.332], [8.104, 3.951, 9.075], [0.556, 2.949, 9.066], [3.469, 4.04, 6.824], [1.818, 8.059, 12.698], [7.447, 10.14, 6.85], [6.806, 8.166, 10.832], [8.242, 2.725, 12.887], [7.62, 8.179, 13.99], [1.724, 5.038, 11.34], [2.035, 5.464, 9.809], [3.98, 4.497, 8.329], [5.157, 0.792, 7.682], [0.592, 6.004, 11.901], [8.523, 10.365, 11.279], [4.444, 1.713, 10.47], [7.414, 4.981, 6.787], [8.32, 8.862, 10.671], [9.62, 8.014, 11.236], [6.072, 9.208, 18.208], [0.673, 7.988, 17.969], [7.552, 1.554, 19.458], [5.913, 9.888, 13.05], [0.334, 10.524, 18.429], [4.267, 2.544, 17.896], [2.922, 0.033, 16.895], [7.315, 2.51, 17.825], [6.865, 5.574, 18.336], [9.421, 2.298, 19.986], [2.418, 9.654, 23.691], [5.935, 7.737, 19.983], [2.416, 2.97, 22.166], [2.889, 4.062, 17.896], [5.915, 8.219, 22.171], [9.453, 9.148, 17.838], [4.166, 6.816, 21.685], [5.914, 2.759, 20.067], [9.417, 9.65, 23.696], [7.666, 9.338, 21.879], [2.415, 1.594, 23.638], [9.393, 8.13, 19.936], [2.083, 1.442, 13.86], [4.168, 0.305, 23.263], [2.247, 9.367, 18.288], [0.748, 0.253, 14.548], [2.416, 6.844, 23.641], [0.666, 9.338, 21.876], [0.669, 6.817, 21.684], [7.969, 10.291, 18.576], [0.666, 4.088, 21.873], [5.916, 2.971, 22.166], [7.667, 0.304, 23.264], [2.414, 4.403, 23.692], [7.664, 6.818, 21.685], [2.348, 7.973, 20.079], [4.165, 1.567, 21.682], [7.667, 5.554, 23.264], [0.669, 1.566, 21.68], [9.416, 2.97, 22.165], [9.509, 5.56, 19.518], [5.918, 4.399, 23.695], [5.651, 0.223, 19.436], [4.166, 5.554, 23.266], [7.668, 1.566, 21.681], [5.924, 3.898, 17.693], [0.667, 5.554, 23.263], [9.417, 6.841, 23.638], [0.79, 1.658, 19.516], [4.167, 4.088, 21.878], [4.099, 8.301, 18.197], [9.416, 8.22, 22.17], [2.547, 0.31, 19.652], [4.169, 9.34, 21.874], [9.416, 1.59, 23.634], [1.01, 2.944, 17.95], [2.417, 8.22, 22.168], [4.186, 1.555, 19.617], [0.667, 0.305, 23.262], [4.275, 4.786, 16.59], [4.045, 6.778, 19.552], [2.15, 5.717, 18.818], [5.916, 9.648, 23.7], [5.222, 6.484, 13.297], [9.417, 4.401, 23.693], [2.48, 2.875, 20.005], [7.89, 6.676, 19.615], [6.925, 4.576, 15.994], [0.595, 6.716, 19.548], [5.917, 1.588, 23.633], [7.667, 4.088, 21.876], [5.914, 6.839, 23.641], [10.12, 4.149, 16.087], [4.601, 1.359, 14.77], [8.565, 4.15, 13.516], [7.01, 2.033, 13.679], [4.492, 4.922, 19.067], [5.808, 8.235, 13.982], [7.693, 7.87, 17.849], [4.877, 5.014, 12.421], [5.771, 9.889, 16.463], [7.015, 6.423, 16.581], [1.583, 9.067, 15.13], [5.596, 7.166, 15.73], [3.268, 2.696, 14.451], [4.46, 4.101, 13.959], [5.638, 1.03, 13.328], [8.622, 4.615, 15.238], [9.379, 9.07, 15.837], [3.954, 8.865, 14.357], [10.102, 7.387, 13.825], [4.189, 10.244, 15.651], [4.369, 5.843, 15.072]]}, "run_times": ["melt and quench of 2 cells with the learned potential PET-MAD, 64 runs (165 atoms): 2,608 to 5,691 s each on 4 vCPUs (AMD EPYC, Intel Xeon).", "r²SCAN relaxation, 128 runs (165 atoms): 103 to 816 s each on 16 vCPUs (AMD EPYC, Intel Xeon).", "HSE06 single point, 4 runs (165 atoms): 396 to 759 s each on 16 vCPUs (AMD EPYC)."]}